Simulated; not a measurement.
{"formula": "Cd2TeSe", "space_group": "P-4m2", "property": "point defect", "of": {"defect": "F on Te's site"}, "method": {"name": "DD-RSH-CAM supercell at one k-point, with the atoms held where r²SCAN+rVV10 left them after a search in PBEsol, and corrected for its size", "program": "VASP 6.6.1, with our DFT code for the band gap and the permittivities, and pydefect 0.10.1 for the correction", "known_error": "Seventeen donors' levels were 0.19 eV from measured ones on average, but the six deeper than 0.1 eV were 0.4 off and the worst 1.7."}, "notes": ["Charges from +1 to −1 were calculated, in a supercell of 48 atoms whose images lie 11.8 Å apart. There, at one mean-value k-point, away from Γ, VASP relaxed eleven defect structures with PBEsol, and then, with r²SCAN+rVV10, the best at each charge that the defect held. A relaxation stops, often at its first step in the second functional, once it is predicted to gain under 4 meV more in the first or 8 meV in the second, and that gain is counted. One that runs out of steps may have up to 50 meV left. The size correction (after Kumagai and Oba) uses a static permittivity of 10.3 to 10.4 by axis.", "Only the nearest neighbours are listed, so longer bonds may be left out.", "The remaining notes are on the crystal's structure and ground state.", "Without spin–orbit coupling, a narrow gap in r²SCAN+rVV10 of a compound of Sb, Te, Hg or Tl can be too wide as well as too narrow.", "With spin–orbit coupling a gap in r²SCAN+rVV10 is usually too narrow, so it needn't be nearer the real one than the gap without."], "values": {"host_band_gap_eV": 1.76, "stable_charges": [1, -1], "transition_levels": [{"charges": "+1/-1", "above_valence_band_eV": 1.56, "below_conduction_band_eV": 0.21}]}, "structure": {"cell": {"a": 4.47, "c": 6.284}, "sites": [["Cd", "2g", 0, 0.5, 0.2679], ["Te", "1a", 0, 0, 0], ["Se", "1c", 0.5, 0.5, 0.5]], "relaxed_in": "r²SCAN+rVV10", "starting_structure": "a calculated one from the Materials Project"}, "ground_state": {"method": "r²SCAN+rVV10", "program": "our DFT code", "energy_above_hull_meV_per_atom": 15, "magnetic_order": "none"}, "notes_on_the_results": {"notes": ["VASP then ran DD-RSH-CAM on three of the defect's structures and on the perfect cell, with the atoms held. Those are the states that were stable in r²SCAN or might become so, and the hybrid hasn't tested any other charge. The valence-band top is the perfect cell's highest level, moved by r²SCAN's step from its k-point to the true top, and the gap of 1.8 eV is DD-RSH-CAM's by our DFT code. These values leave out spin–orbit coupling, which narrows the ground state's gap by 0.22 eV. DD-RSH-CAM's share of exact exchange falls from 100% at short range to 14% at long range, which is the inverse of the crystal's electronic permittivity, and is half way between at 0.4 Å.", "As the Fermi level rises through the gap, the defect's charge goes from +1 to −1. (+1/−1) lies 1.56 eV above the valence-band top and 0.21 eV below the conduction-band bottom. It takes more than one electron at once (negative U), and there the charge 0 lies 0.19 eV higher by a hydrogen-like estimate.", "Counting from the valence-band top, the study from r²SCAN+rVV10's energies, in HSE06's gap of 1.4 eV, has (+1/−1) at 1.11 eV. That puts (+1/−1) 0.24 eV below HSE06's conduction-band bottom.", "At a charge of +1, it has 2 Cd at 2.19 Å, where Te had 4 Cd at 2.80 Å (of which 2 Cd are now 3.81 to 3.98 Å away), and lies 0.9 Å off the site. At a charge of −1, it has 2 Cd at 2.21 Å, where Te had 4 Cd at 2.80 Å (of which 2 Cd are now 3.20 Å away), and lies 1.3 Å off the site, and 2 Cd atoms have moved 0.8 to 0.9 Å towards the defect's site."]}, "run_times": {"this_property": ["Our DFT code, r²SCAN DFPT permittivity and Born charges with their ground state (4 atoms, 245 k-points, 1,296-point k-mesh for the density and further k-points of its own for the field's response): 49 s on 4 vCPUs (Intel Xeon 6975P-C).", "Our DFT code, RPA@r²SCAN dielectric matrix at one q-point with its ground state (4 atoms, 4 k-points, 1,127 empty bands, 150 eV screening cutoff): 8 s on 16 vCPUs (AMD EPYC).", "Our DFT code, DD-RSH-CAM single point (4 atoms, 108 k-points): 25 s on 16 vCPUs (AMD EPYC).", "Our DFT code, r²SCAN single point, 2 runs (4 atoms): 7 s (72 k-points) and 9 s (294 k-points) on 4 vCPUs (AMD EPYC).", "Our DFT code, r²SCAN single point with band energies, 3 runs (4 atoms, 245 k-points): from 7 s (bands at 3 k-points) to 16 s (bands at 100 k-points) on 4 vCPUs (AMD EPYC), summing to 33 s.", "Our DFT code, HSE06 single point (4 atoms, 108 k-points): 19 s on 16 vCPUs (AMD EPYC).", "Our DFT code, r²SCAN DFPT Γ-point phonons, permittivity and Born charges with their ground state (4 atoms, 245 k-points, 1,296-point k-mesh for the density and further k-points of its own for the field's response): 25 s on 16 vCPUs (AMD EPYC).", "pydefect, finite-size charge corrections, 11 runs: 2 to 3 s each on 4 vCPUs, summing to 23 s.", "Its runs, timed or not, include those on the perfect crystal, and the semilocal search for the defect's structures."]}}